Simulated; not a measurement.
{"formula": "LiIO4", "space_group": "P2_1/c", "property": "surface energy and band edges", "of": {"face": "(1 0 -1)", "terminations": ["O, with O at 0.15 Å and I at 0.55 Å beneath it as cut", "2 O, with 2 O at 0.76 Å beneath it as cut"]}, "method": {"name": "r²SCAN on a slab", "program": "dft"}, "notes": ["The cut parts a slightly buckled plane of atoms, and a face that ends in the whole plane can have very different values.", "The cut breaks 5.9 Li–O (2.00 to 2.11 Å) and 2.9 I–O (1.77 Å) bonds per nm², for the two new faces together.", "The slab's two sides differ, so its energy and stress are their means, and any pair of numbers is in the order of the terminations.", "The slab is bare and stoichiometric. A learned potential (PET-OMat) chose its cut.", "The values leave out spin–orbit coupling.", "The remaining notes are on the crystal's structure and ground state.", "The gap in r²SCAN is typically 20 to 30% too narrow, by our tests."], "caution": "Some of these results are doubtful; see the notes after them.", "structure": {"cell": {"a": 5.264, "b": 8.531, "c": 8.355, "beta": 112.83}, "sites": [["Li", "4e", 0.0821, 0.0362, 0.333], ["I", "4e", 0.3523, 0.7048, 0.5702], ["O", "4e", 0.1313, 0.6287, 0.0208], ["O", "4e", 0.2469, 0.5787, 0.3873], ["O", "4e", 0.3032, 0.2339, 0.3724], ["O", "4e", 0.3283, 0.6024, 0.7481]], "relaxed_in": "r²SCAN", "starting_structure": "a measured one from the Crystallography Open Database", "slab": {"atoms": 96, "thickness_A": 20.4, "surface_cell": {"a": 7.96, "b": 8.53, "gamma": 90.0}}}, "values": {"mean_surface_energy_J_per_m2": null, "ionisation_energy_eV": null, "electron_affinity_eV": null}, "ground_state": {"method": "r²SCAN", "program": "dft", "energy_above_hull_meV_per_atom": 151, "magnetic_order": "none"}, "notes_on_the_results": {"notes": ["As cut, the slab has an electric field inside, from a polar cut or from charge that passes between its sides, and it wasn't relaxed. Another termination of this face needn't have one. Such a field tilts a slab's levels, and makes its energy depend on its thickness. So its figures are unreliable, and none is given as a value."], "on_the_method": {"known_error": "None applies, since it gives no value."}}, "run_times": {"this_property": ["The learned potential PET-OMat, first guess at the structure, which DFT may not use (24 atoms): 8 s on 4 vCPUs (AMD EPYC).", "The learned potential PET-OMat, screening and relaxations of candidate slabs, 5 runs: from 10 s (at most 128 atoms) to 10 min (at most 128 atoms, 12 faces) on 16 vCPUs, summing to 29 min.", "r²SCAN relaxation in a fixed cell, 7 runs (cell with vacuum): from 38 s (96 atoms, 6 k-points, 5 steps) to 21 min (288 atoms, 10 k-points, 19 steps) on 16 vCPUs, summing to 44 min.", "r²SCAN single point, 13 runs: from 7 s (24 atoms, 96 k-points) to 5.9 min (288 atoms, 14 k-points, cell with vacuum) on 16 vCPUs, summing to 19 min.", "r²SCAN single point (24 atoms, 45 k-points): 28 s on 4 vCPUs (Intel Xeon).", "r²SCAN single point with band energies, 3 runs (cell with vacuum): from 61 s (96 atoms, 9 k-points, bands at 20 k-points) to 9.1 min (288 atoms, 14 k-points, bands at 10 k-points) on 16 vCPUs (AMD EPYC), summing to 12 min.", "r²SCAN single point with band energies, 2 runs (24 atoms, bands at 1 k-point): 11 s (24 k-points) and 13 s (36 k-points) on 4 vCPUs (Intel Xeon).", "HSE06 single point with band energies (24 atoms, 36 k-points, bands at 1 k-point): 15 s on 16 vCPUs (AMD EPYC).", "HSE06 single point, 2 runs (72 atoms, 4 k-points, cell with vacuum): 74 to 99 s each on 16 vCPUs (AMD EPYC).", "Together these used 29 vCPU-hours.", "These runs were for 4 cuts of its faces together."]}}